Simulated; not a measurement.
{"formula": "Y5Ir4Cu", "space_group": "P4/mmm", "property": "Mössbauer parameters", "of": {"nucleus": "193Ir"}, "method": {"name": "r²SCAN", "program": "dft", "known_error": "In our tests its isomer shifts missed 7 measured ones by 0.12 mm/s on average, of a range of 2.5, but none was in an alloy."}, "notes": ["The hyperfine field rests on the calculated magnetic order, leaves out its orbital and dipolar parts, which can be as large, and isn't given as a value. It has hardly been tested at this nucleus, and may be several times off.", "The isomer shift is against Ir metal, from the density at the nucleus by a straight line that is fitted to the measured shifts of 7 sites. So few sites make the known error itself unsure, and five of them are complex ions, which we calculated in salts of our own choice. We have compared this nucleus's splitting with measurement in only one oxide, where they agreed.", "Spin–orbit coupling is left out, which can move the gradients at and beside Ir. In our tests it moved some heavy elements' by next to nothing, and Bi's in Bi₂Se₃ by over half."], "caution": "The crystal's structure or ground state is in some doubt; see the notes after the results.", "structure": {"cell": {"a": 3.399, "c": 17.459}, "sites": [["Y", "1a", 0, 0, 0], ["Y", "2g", 0, 0, 0.1978], ["Y", "2g", 0, 0, 0.3949], ["Ir", "2h", 0.5, 0.5, 0.0993], ["Ir", "2h", 0.5, 0.5, 0.2989], ["Cu", "1d", 0.5, 0.5, 0.5]], "relaxed_in": "r²SCAN", "starting_structure": "a calculated one from the Alexandria database"}, "values": {"sites": {"Ir1": {"isomer_shift_mm_per_s": 1.4, "quadrupole_splitting_mm_per_s": null, "contact_hyperfine_field_T": null}, "Ir2": {"isomer_shift_mm_per_s": 1.54, "quadrupole_splitting_mm_per_s": null, "contact_hyperfine_field_T": null}}, "mean_isomer_shift_mm_per_s": 1.47}, "ground_state": {"method": "r²SCAN", "program": "dft", "energy_above_hull_meV_per_atom": 30, "magnetic_order": "antiferromagnetic", "kind_of_order_is_decided_in_this_method": false}, "notes_on_the_results": {"notes": ["The parameters are for atoms at rest. They are calculated with harder PAW data than usual. Velocities are for the γ ray of 73 keV. A site's number counts its element's sites in the structure's order.", "At Ir1 the quadrupole splitting comes out as 0.33 mm/s in size. That isn't given as a value, since a coarser mesh of k-points changes it by 0.11 mm/s.", "At Ir1 the calculation gives a contact hyperfine field of size 44.4 T.", "At Ir2 the quadrupole splitting comes out as 0.38 mm/s in size. That isn't given as a value, since a coarser mesh of k-points changes it by 0.12 mm/s.", "At Ir2 the calculation gives a contact hyperfine field of size 63.0 T.", "The remaining notes are on the crystal's structure and ground state.", "The magnetic order is undecided, since the lowest states are too close to rank with confidence. DFT often gives a metal weak moments that the real one lacks, so this one's may not be real."]}, "run_times": {"this_property": ["r²SCAN single point with electric field gradients, 2 runs (10 atoms, spin-polarised, 800 eV cutoff): 3.1 min (1,014 k-points) and 21 min (1,944 k-points) on 16 vCPUs."]}}